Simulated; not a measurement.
{"formula": "BaSr3In2", "space_group": "Pmc2_1", "property": "relaxed structure and formation energy", "method": {"name": "r²SCAN", "program": "dft", "known_error": "On alloys and other crystals with few anions or none in our tests, it missed measured formation enthalpies by 0.05 eV per atom and volumes by 1.5% on average. Its competing phases and elements may have used any of our builds. Put on one zero, their energies agreed within 0.13 meV per atom in nine of ten, but about one magnetic run in fifty ended in another state."}, "notes": ["A learned potential took the relaxation's first steps, and DFT finished it. No distortion of lower symmetry was looked for, except any that an order of spins or orbitals brings, so the crystal may be unstable against one.", "The hull is built from a list of measured and predicted phases of these elements, in the same method. Most of those were relaxed by a learned potential and then loosely by DFT, which in a few left the potential's cell as it was.", "The states at the Fermi level are averaged over about 0.1 eV.", "A label such as Sr1 counts that element's sites, in the structure's order.", "The formation energy is relative to bcc Ba, fcc Sr (ferromagnetic in r²SCAN, unlike the real metal; the moments lower that metal by about 8 meV per Sr atom) and tetragonal In.", "Our list of phases has no other structure of this formula, so none was compared."], "caution": "Some of these results are doubtful; see the notes after them.", "values": {"formation_energy_eV_per_atom": -0.423, "energy_above_hull_meV_per_atom": 10, "cohesive_energy_eV_per_atom": 2.46, "band_gap_eV": 0.0, "states_at_fermi_level_per_eV_per_atom": 0.57, "unenhanced_sommerfeld_coefficient_mJ_per_K2_per_mol_of_atoms": 1.34, "density_g_per_cm3": 4.24, "volume_Å3_per_atom": 41.1, "magnetic_order": "antiferromagnetic", "kind_of_order_is_decided_in_this_method": true, "net_moment_μB_per_formula_unit": 0.0, "dimensions_of_bonding": 3, "is_polar": true, "nearest_neighbours_Å": {"Sr–In": 3.39, "Ba–In": 3.66}, "neighbours": {"Ba": "5 In (1 at 3.66, 2 at 3.69 and 2 at 4.06 Å), 6 Sr at 4.03 to 4.22 Å and 2 Ba at 4.29 Å", "Sr1": "4 In (1 at 3.39, 1 at 3.41 and 2 at 3.52 Å), 6 Sr (2 at 4.03, 2 at 4.10 and 2 at 4.13 Å) and 2 Ba at 4.07 and 4.22 Å", "Sr2": "4 In (1 at 3.44, 1 at 3.52 and 2 at 3.53 Å), 4 Ba (2 at 4.03 and 2 at 4.15 Å) and 4 Sr (1 at 4.03, 2 at 4.13 and 1 at 4.16 Å)", "Sr3": "5 In (1 at 3.59, 2 at 3.69 and 2 at 4.00 Å) and 8 Sr at 4.03 to 4.28 Å", "In1": "8 Sr at 3.39 to 4.00 Å and 1 Ba at 3.66 Å", "In2": "5 Sr (1 at 3.44, 3 at 3.52 and 1 at 3.59 Å) and 4 Ba (2 at 3.69 and 2 at 4.06 Å)"}, "lowest_mixture_of_other_formulas": [{"formula": "Sr28In11", "space_group": "Imm2", "share_of_atoms": 0.696, "formation_energy_eV_per_atom": -0.388, "structure_is_from": "the Materials Project"}, {"formula": "BaIn", "space_group": "Cmcm", "share_of_atoms": 0.235, "formation_energy_eV_per_atom": -0.579, "structure_is_from": "the Materials Project"}, {"formula": "Ba28In11", "space_group": "Imm2", "share_of_atoms": 0.068, "formation_energy_eV_per_atom": -0.395, "structure_is_by_analogy": true}], "energy_above_that_mixture_meV_per_atom": 10}, "structure": {"cell": {"a": 5.705, "b": 10.61, "c": 8.147}, "sites": [["Ba", "2a", 0, 0.0629, 0], ["Sr", "2a", 0, 0.3222, 0.368], ["Sr", "2b", 0.5, 0.1828, 0.6868], ["Sr", "2b", 0.5, 0.4387, 0.053], ["In", "2a", 0, 0.3648, 0.7827], ["In", "2b", 0.5, 0.1431, 0.2683]], "relaxed_in": "r²SCAN", "before_relaxation": {"source": "a calculated one from the Alexandria database", "space_group": "Pmc2_1", "cell": {"a": 5.664, "b": 10.694, "c": 8.163}, "sites": [["Ba", "2a", 0, 0.0619, 0], ["Sr", "2a", 0, 0.3202, 0.3703], ["Sr", "2b", 0.5, 0.1853, 0.69], ["Sr", "2b", 0.5, 0.4388, 0.0582], ["In", "2a", 0, 0.3678, 0.79], ["In", "2b", 0.5, 0.1401, 0.2686]]}}, "notes_on_the_results": {"notes": ["The relaxed crystal is itself among the listed phases, one from Alexandria.", "Only some starts reach its moments, and DFT often gives such a metal moments that the real one lacks, so this one's may not be real."]}, "run_times": {"relaxation_and_ground_state": ["The learned potential PET-MAD, first guess at the structure, which DFT may not use (12 atoms): 14 s on 4 vCPUs (AMD EPYC).", "r²SCAN single point, 6 runs (12 atoms): from 20 s (72 k-points, light settings) to 69 s (72 k-points, spin-polarised, light settings) on 4 vCPUs (AMD EPYC), summing to 5.4 min.", "r²SCAN single point, 4 runs (spin-polarised, light settings): from 21 s (12 atoms, 72 k-points) to 37 s (24 atoms, 36 k-points) on 16 vCPUs (AMD EPYC), summing to 2.1 min.", "r²SCAN relaxation, 4 runs: from 24 s (12 atoms, 200 k-points, 4 steps) to 2.2 min (24 atoms, 100 k-points, spin-polarised, 4 steps) on 16 vCPUs (AMD EPYC), summing to 5.2 min.", "r²SCAN single point with band energies (24 atoms, 100 k-points, bands at 69 k-points, spin-polarised): 3.0 min on 16 vCPUs (AMD EPYC).", "Together these used 3.1 vCPU-hours."]}}